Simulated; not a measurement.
{"formula": "Ni5Sb2", "space_group": "C2/m", "property": "surface energy and work function", "of": {"face": "(2 0 -1)", "termination": "NiSb, with Ni3Sb at 1.10 Å beneath it as cut"}, "method": {"name": "r²SCAN on a slab", "program": "dft", "known_error": "In our r²SCAN tests, work functions were 0.2 eV too low on average and up to 0.7 (37 faces of 16 crystals), and five elements' mean surface energies within 21% of measurement; compounds' are untested."}, "notes": ["The slab has no spin, so any moment that Ni would take up at the face is left out.", "The surface stress is rough: in our test on one face of a metal, it went from 0.8 to 1.9 N/m with the mesh and the thickness.", "The cut breaks 28.7 Ni–Sb (2.58 to 2.83 Å) and 11.5 Ni–Ni (2.59 Å) bonds per nm², for the two new faces together.", "The slab is bare and stoichiometric. A learned potential (PET-OMat) chose its cut and starting positions, from which r²SCAN relaxed it. A reconstruction may have been missed, and no other thickness was tried.", "The values leave out spin–orbit coupling.", "The remaining notes are on the crystal's structure and ground state.", "A measured crystal that otherwise matches it is reported with a distortion to a lower symmetry, which the calculated one lacks."], "caution": "The crystal's structure or ground state is in some doubt; see the notes after the results.", "values": {"surface_energy_J_per_m2": 1.1, "work_function_eV": 4.58, "tensile_surface_stress_averaged_over_directions_N_per_m": 2.4, "outer_atoms_move_out_from_slab_middle_A": {"Sb": -0.04, "Ni": -0.26}}, "structure": {"cell": {"a": 12.844, "b": 5.397, "c": 6.078, "beta": 117.94}, "sites": [["Ni", "4g", 0, 0.249, 0], ["Ni", "4i", 0.1036, 0, 0.4039], ["Ni", "4i", 0.3735, 0, 0.1519], ["Ni", "8j", 0.23, 0.2492, 0.2566], ["Sb", "4i", 0.1261, 0, 0.8487], ["Sb", "4i", 0.3955, 0, 0.599]], "relaxed_in": "r²SCAN", "starting_structure": "a measured one from the Crystallography Open Database", "slab": {"atoms": 28, "thickness_A": 10.7, "surface_cell": {"a": 5.4, "b": 6.99, "gamma": 67.3}}}, "ground_state": {"method": "r²SCAN", "program": "dft", "energy_above_hull_meV_per_atom": 21, "magnetic_order": "none"}, "notes_on_the_results": {"notes": ["The remaining notes are on the crystal's structure and ground state.", "The crystal's relaxation began in space group C2 with 14 atoms in the primitive cell, and ended within 0.03 Å of the higher symmetry of space group C2/m.", "Learned potentials relaxed some other structures of this formula and put them higher, and DFT didn't calculate them, so one may still be lower."]}, "run_times": {"this_property": ["The learned potential PET-OMat, first guess at the structure, which DFT may not use (14 atoms): 8 s on 4 vCPUs (AMD EPYC).", "The learned potential PET-OMat, screening and relaxations of candidate slabs, 3 runs (at most 112 atoms): from 68 s (1 face) to 7.2 min (15 faces) on 16 vCPUs (AMD EPYC), summing to 9.7 min.", "r²SCAN relaxation in a fixed cell, 4 runs (cell with vacuum): from 27 s (28 atoms, 49 k-points, 4 steps) to 1.8 min (70 atoms, 21 k-points, 4 steps) on 16 vCPUs (AMD EPYC), summing to 4.1 min.", "r²SCAN single point, 8 runs: from 49 s (28 atoms, 121 k-points, cell with vacuum) to 2.6 min (70 atoms, 44 k-points, cell with vacuum) on 16 vCPUs (AMD EPYC), summing to 12 min.", "Together these used 6.8 vCPU-hours.", "These runs were for 4 cuts of its faces together."]}}